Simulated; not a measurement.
{"formula": "LiLaOTe", "space_group": "P4/nmm", "property": "band gap", "method": {"name": "HSE06, without phonons or spin–orbit coupling, but for the values that name the coupling", "program": "dft", "known_error": "In our tests on 150 semiconductors to which it gave 1 to 4 eV, HSE06 missed the measured gap by 0.3 eV on average, and was up to about 1 eV too narrow in ionic ones."}, "notes": ["HSE06's band edges were sought on its k-mesh, at points where the ground state's bands lie at or near their edges, and where its own levels pointed to a narrower gap. So a place that symmetry doesn't fix is usually taken from those bands, and is only rough.", "The change that spin–orbit coupling makes to the gap is from HSE06 made self-consistent with it.", "In our tests on 16 gaps under 4 eV, HSE06 with the coupling was 0.2 eV narrower than measured on average, and it can be 1 eV narrower in an ionic crystal.", "Coordinates of k are in the reciprocal axes of the conventional cell."], "structure": {"origin_choice": 2, "cell": {"a": 4.231, "c": 9.688}, "sites": [["Li", "2a", 0.75, 0.25, 0], ["La", "2c", 0.25, 0.25, 0.381], ["O", "2b", 0.75, 0.25, 0.5], ["Te", "2c", 0.25, 0.25, 0.8188]], "relaxed_in": "r²SCAN", "starting_structure": "a calculated one from the Alexandria database"}, "values": {"band_gap_eV": 2.94, "gap_type": "indirect", "valence_top_at": "near k = (0.12, 0, 0)", "conduction_bottom_at": "near k = (0.43, 0.43, 0)", "least_direct_gap_eV": 3.12, "least_direct_gap_at": "Γ", "band_gap_with_spin_orbit_eV": 2.65, "least_direct_gap_with_spin_orbit_eV": 2.83}, "ground_state": {"method": "r²SCAN", "program": "dft", "energy_above_hull_meV_per_atom": 0, "band_gap_eV": 2.64, "band_gap_with_spin_orbit_eV": 2.36, "magnetic_order": "none"}, "run_times": {"this_property": ["HSE06 single point with band energies, 2 runs (8 atoms): 8 s (64 k-points, bands at 2 k-points) and 9 s (32 k-points, bands at 3 k-points) on 16 vCPUs (AMD EPYC).", "HSE06+SOC single point with band energies (8 atoms, 32 k-points, bands at 3 k-points): 60 s on 16 vCPUs (AMD EPYC).", "Together these used 21 vCPU-minutes."]}}